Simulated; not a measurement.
{"formula": "EuNbF6", "space_group": "R-3m", "property": "Mössbauer parameters", "of": {"nucleus": "151Eu"}, "method": {"name": "r²SCAN", "program": "dft", "known_error": "In our tests its isomer shifts missed 26 measured ones by 1.3 mm/s on average, of a range of 14."}, "notes": ["The parameters are for atoms at rest. Velocities are for the γ ray of 21.54 keV. The coupling is eQVzz, for the ground level's tabulated quadrupole moment Q of +903 mb (Stone, IAEA, INDC(NDS)-0833, 2021).", "The isomer shift is against EuF₃, from the density at the nucleus by a straight line that is fitted to the measured shifts of 26 sites. It spreads the shifts of Eu(II) about half as widely again as they are measured. For Eu(III) it has held only in oxides and a fluoride. Beside Cl and Br, r²SCAN left that ion partly divalent, and its shift 4 mm/s too low. We haven't compared this nucleus's calculated couplings with measured ones.", "Spin–orbit coupling is left out, which can move the gradients at and beside Eu. In our tests it moved some heavy elements' by next to nothing, and Bi's in Bi₂Se₃ by over half.", "The gradients are those of the magnetic state, whose order, uneven filling of the orbitals or slight distortion can give a site a gradient or an asymmetry that the structure's symmetry forbids.", "The remaining notes are on the crystal's structure and ground state.", "r²SCAN can make the volume of a compound of divalent Eu 5% too small.", "r²SCAN puts europium's filled 4f states too high, so the real gap may be much wider than r²SCAN's.", "r²SCAN can choose the wrong magnetic order, or give one to a crystal that really has none."], "values": {"sites": {"Eu": {"isomer_shift_mm_per_s": -12.4, "quadrupole_coupling_mm_per_s": 0.2, "Vzz_1e21_V_per_m2": 0.161, "asymmetry": 0, "Vzz_axis": "along c"}}}, "structure": {"cell": {"a": 6.3, "c": 14.579}, "sites": [["Eu", "3a", 0, 0, 0], ["Nb", "3b", 0, 0, 0.5], ["F", "18h", 0.1544, 0.8456, 0.5739]], "relaxed_in": "r²SCAN", "starting_structure": "a calculated one, made by putting other elements into a structure from the Materials Project or the Crystallography Open Database and relaxing it with the learned potential PET-OMat"}, "ground_state": {"method": "r²SCAN", "program": "dft", "energy_above_hull_meV_per_atom": 75, "magnetic_order": "ferromagnetic"}, "notes_on_the_results": {"notes": ["No hyperfine field is given, since in our tests at Eu and Gd its contact part was 3 to 8 times the whole measured field.", "The remaining notes are on the crystal's structure and ground state.", "The crystal's relaxation began in space group Fm-3m with 8 atoms in the primitive cell, and didn't keep that symmetry."]}, "run_times": {"this_property": ["r²SCAN single point with electric field gradients, 2 runs (8 atoms, spin-polarised): 43 s (11×11×11 k-mesh) and 67 s (2,646 k-points) on 16 vCPUs (Intel Xeon)."]}}